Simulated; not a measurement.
{"material": "amorphous SiO₂/largely crystalline HfO₂ with an oxide layer of 75% Ce and 25% Nb", "family": "dipole layers between amorphous silica and largely crystalline hafnia", "design": {"dopant": "Nb", "codopant": "Ce", "share": 75}, "added_cations_1e14_per_cm2": {"Ce": 5.44, "Nb": 1.81}, "method": "Learned potentials made this structure. NEP89 quenched the two films, and PET-MAD relaxed them, and then, with every mass set to 25 u, melted the middle of the stack at 5000 K, held it at 3200 K for 4.5 ps, cooled it to 1400 K in 9 ps and then to 100 K, and relaxed it. r²SCAN at 500 eV (PAW, Γ point, dipole correction) then relaxed it for up to 12 steps, towards 0.12 eV/Å. Atoms tagged 0 stayed where the potentials put them, and those tagged 2 moved as one body. The undoped stacks' and crystalline oxides' values were calculated beforehand in the DFT code, with the same PAW files. A threshold shift is the vacuum step of a blank, which is the same stack with a layer of HfO₂, less this stack's.", "check_against_measurements": "This method missed its check: for six elements, differences between mean shifts were 0.32 V off, where 0.25 was allowed and predicting no change gives 0.44. That supports a large change's direction, and not its size. The other quantities are unchecked. No measured shift was compared for Ce. No measured shift was compared for Nb.", "limits": "There is no silicon channel, gate metal or fixed charge, and the layer was put at the interface by hand. The potentials have no explicit long-range electrostatics. PET-MAD's energies favour large dipoles more than r²SCAN's do, so it probably exaggerates differences between layers. The slab's free faces can set its gap. The melt's height is fixed by an assumed volume for each oxide, which the added thickness mostly repeats.", "note": "This is one small glass. Its step scatters from glass to glass by 0.6 to 1.2 V, depending on the layer, so only the mean of many is a prediction. A state's shares are as the DFT code divides it among the atoms, and another division would give other shares.", "zero_of_the_shifts": "The blank only adds HfO₂ to HfO₂, which should shift nothing, yet its vacuum step lies 0.26 ± 0.05 V from that of the stack with no layer, for an unknown cause. So the zero of these shifts is unsure by about that much, and those from the blank were mostly more negative than the measured ones.", "threshold_shift_of_all_cells_V": {"mean": -0.548, "standard_error": 0.058, "cells": 121, "mean_from_the_stack_with_no_layer": -0.285}, "r2SCAN": {"vacuum_step_hafnia_less_silica_eV": -0.089, "slab_gap_eV": 0.804, "highest_filled_state_shares": {"Si": 0.0, "O": 0.95, "Hf": 0.05, "Ce": 0.0, "Nb": 0.0}, "lowest_empty_state_shares": {"Si": 0.0, "O": 0.03, "Hf": 0.0, "Ce": 0.96, "Nb": 0.0}, "threshold_shift_V": -1.516, "largest_force_left_eV_per_angstrom": 0.107, "dopants": {"Ce": {"effective_coordination_number": 5.73, "oxygen_bond_angstrom": 2.276, "share_of_its_oxygens_on_Si": 0.37, "share_of_its_oxygens_on_Hf": 0.6}, "Nb": {"effective_coordination_number": 4.7, "oxygen_bond_angstrom": 1.924, "share_of_its_oxygens_on_Si": 0.2, "share_of_its_oxygens_on_Hf": 0.5}}, "Si_O_Si_bridges": 42, "oxygens_on_one_Si": 12, "O_O_bonds": 0}, "structure_from_the_learned_potentials": {"cell_angstrom": [10.5, 10.5, 30.0], "elements": "Si Si O O Si O O Si O Si Si Si O O O O Si Si O O O O Si O O O O O Si O Si O O O O O Si O Si O Si O O O O O O O O O Si O Si Si Si Si O Si O O O O O Si Si O O O O O O Si O Hf O Hf O O O O O O O O O Hf O Hf Hf O O O O O O Hf Hf O Hf Hf O O O O O O Hf Hf O Hf Hf Hf O O Hf O Hf O O Hf O Hf O O Hf Hf O Hf O O O O O O Hf O O O O Hf O Hf O O O O Ce O O O Nb O Ce O O O Ce O O Ce Ce O Nb Ce O O O O O", "tags": "0110000100011010001011010101101001010110101110000001011100011110110101012221211111212112122112121111211222211121222122222222121122211122112211111111111111111111111111111", "positions_angstrom": [[4.136, 7.156, 6.586], [9.678, 10.412, 13.436], [7.507, 7.606, 19.779], [8.192, 3.64, 8.904], [0.783, 10.255, 6.238], [3.46, 0.611, 9.27], [5.888, 6.121, 8.804], [4.239, 6.277, 11.868], [10.328, 5.417, 8.182], [1.398, 2.364, 6.731], [1.23, 7.497, 6.157], [5.249, 0.133, 13.964], [9.279, 9.654, 11.996], [1.045, 3.868, 6.307], [2.604, 2.744, 10.404], [9.166, 0.664, 9.103], [3.33, 0.616, 7.662], [4.938, 7.411, 9.201], [4.734, 9.166, 13.486], [4.761, 0.127, 7.123], [5.276, 5.978, 13.032], [8.773, 3.762, 16.693], [5.347, 4.935, 7.782], [2.977, 0.614, 12.018], [4.253, 4.158, 8.691], [6.162, 4.034, 15.731], [7.31, 9.97, 7.338], [1.348, 6.306, 10.104], [9.69, 8.215, 11.424], [4.71, 5.647, 6.466], [8.576, 3.342, 10.457], [0.608, 2.029, 8.112], [0.932, 1.259, 5.602], [1.06, 0.588, 10.268], [3.703, 7.352, 8.144], [3.714, 4.973, 11.094], [5.804, 9.42, 7.407], [7.556, 2.296, 11.128], [9.28, 5.56, 12.585], [8.168, 1.87, 6.957], [10.486, 1.492, 9.501], [9.794, 10.191, 6.834], [8.766, 1.224, 13.47], [5.132, 2.806, 10.856], [2.795, 6.818, 12.482], [0.265, 6.257, 5.713], [1.03, 7.616, 7.786], [5.348, 8.243, 6.339], [2.071, 10.156, 7.256], [5.714, 8.797, 8.91], [7.937, 3.423, 7.33], [10.068, 2.706, 10.472], [8.584, 0.428, 7.581], [2.587, 1.092, 10.55], [3.939, 3.654, 10.208], [1.379, 6.551, 11.704], [6.418, 3.913, 7.154], [10.377, 4.962, 6.62], [2.784, 7.264, 5.729], [4.635, 7.394, 10.775], [8.855, 7.086, 12.221], [8.656, 4.666, 11.378], [8.86, 5.124, 14.06], [0.256, 6.779, 8.951], [6.19, 2.37, 12.008], [5.771, 0.953, 12.664], [2.973, 2.084, 7.033], [9.729, 7.754, 9.82], [0.846, 8.879, 5.386], [0.443, 5.472, 12.459], [8.918, 4.305, 6.375], [7.199, 0.699, 16.462], [3.45, 0.277, 24.55], [10.07, 7.275, 23.086], [5.936, 2.025, 22.786], [8.319, 5.772, 20.507], [5.934, 5.524, 22.793], [4.716, 6.73, 18.288], [1.846, 1.546, 18.387], [4.456, 3.628, 20.961], [5.307, 9.264, 19.15], [4.779, 0.389, 20.975], [0.685, 9.023, 22.794], [3.807, 0.66, 14.628], [0.682, 5.526, 22.799], [0.12, 2.251, 16.914], [7.134, 2.53, 19.445], [2.157, 2.026, 24.178], [3.219, 1.999, 20.401], [8.698, 3.774, 24.555], [8.659, 2.03, 22.59], [0.532, 7.048, 16.696], [10.035, 0.239, 20.936], [3.412, 2.032, 22.594], [8.644, 7.789, 16.67], [10.07, 3.775, 23.083], [0.865, 4.656, 19.451], [9.754, 7.265, 21.048], [6.472, 3.894, 17.91], [8.762, 1.957, 20.428], [5.935, 9.024, 22.791], [0.531, 10.489, 16.983], [9.85, 1.683, 18.793], [3.41, 9.023, 22.597], [3.448, 3.774, 24.552], [8.656, 5.524, 22.598], [2.156, 5.524, 24.183], [3.726, 9.165, 20.405], [0.021, 2.853, 14.84], [8.802, 8.972, 20.419], [2.156, 9.023, 24.181], [6.095, 0.665, 19.152], [8.699, 0.278, 24.545], [8.697, 7.275, 24.556], [7.405, 9.023, 24.179], [2.228, 0.186, 20.684], [10.073, 0.275, 23.078], [6.257, 3.774, 24.604], [3.407, 5.524, 22.596], [7.407, 2.026, 24.175], [3.447, 7.274, 24.551], [4.823, 0.276, 23.08], [6.26, 0.277, 24.604], [1.007, 3.773, 24.61], [0.776, 0.067, 19.235], [7.405, 5.524, 24.181], [4.644, 4.147, 18.327], [9.281, 5.722, 16.981], [1.01, 0.276, 24.604], [1.007, 7.277, 24.614], [6.257, 7.275, 24.607], [7.588, 0.171, 20.437], [1.905, 8.863, 15.429], [7.29, 5.775, 17.381], [4.819, 3.774, 23.079], [8.659, 9.021, 22.596], [0.658, 4.112, 17.576], [4.468, 7.303, 20.944], [0.685, 2.027, 22.791], [4.82, 7.273, 23.08], [4.351, 8.751, 16.653], [4.416, 5.402, 19.964], [6.574, 5.093, 19.864], [9.537, 3.919, 20.806], [3.951, 5.868, 15.553], [1.691, 3.24, 20.456], [8.277, 3.019, 14.611], [8.678, 1.249, 16.155], [2.452, 9.14, 18.676], [4.222, 1.297, 18.708], [4.932, 4.725, 14.519], [9.93, 9.063, 18.731], [2.602, 9.277, 13.496], [6.271, 1.816, 17.201], [9.574, 5.718, 18.92], [3.588, 3.603, 13.903], [3.147, 0.333, 16.986], [2.434, 5.833, 19.287], [6.427, 0.199, 15.101], [1.917, 2.248, 13.908], [6.403, 7.878, 17.768], [0.764, 8.062, 11.935], [10.253, 8.788, 16.446], [2.972, 7.241, 17.128], [9.616, 9.332, 14.697], [2.026, 1.981, 15.96], [0.783, 0.3, 13.463], [6.381, 3.418, 13.221], [7.195, 10.072, 17.633]]}, "structure_after_r2SCAN": {"cell_angstrom": [10.5, 10.5, 30.0], "elements": "Si Si O O Si O O Si O Si Si Si O O O O Si Si O O O O Si O O O O O Si O Si O O O O O Si O Si O Si O O O O O O O O O Si O Si Si Si Si O Si O O O O O Si Si O O O O O O Si O Hf O Hf O O O O O O O O O Hf O Hf Hf O O O O O O Hf Hf O Hf Hf O O O O O O Hf Hf O Hf Hf Hf O O Hf O Hf O O Hf O Hf O O Hf Hf O Hf O O O O O O Hf O O O O Hf O Hf O O O O Ce O O O Nb O Ce O O O Ce O O Ce Ce O Nb Ce O O O O O", "tags": "0110000100011010001011010101101001010110101110000001011100011110110101012221211111212112122112121111211222211121222122222222121122211122112211111111111111111111111111111", "positions_angstrom": [[4.136, 7.156, 6.586], [9.499, 10.397, 13.186], [7.163, 7.592, 19.221], [8.192, 3.64, 8.904], [0.783, 10.255, 6.238], [3.46, 0.611, 9.27], [5.888, 6.121, 8.804], [4.155, 6.293, 11.825], [10.328, 5.417, 8.182], [1.398, 2.364, 6.731], [1.23, 7.497, 6.157], [5.213, -0.098, 13.756], [9.099, 9.628, 11.757], [1.045, 3.868, 6.307], [2.492, 2.769, 10.329], [9.166, 0.664, 9.103], [3.33, 0.616, 7.662], [4.938, 7.411, 9.201], [4.633, 9.016, 13.139], [4.761, 0.127, 7.123], [5.188, 5.966, 12.982], [8.401, 3.709, 16.397], [5.347, 4.935, 7.782], [2.914, 0.682, 11.983], [4.253, 4.158, 8.691], [5.899, 3.836, 15.417], [7.31, 9.97, 7.338], [1.306, 6.289, 10.117], [9.561, 8.175, 11.318], [4.71, 5.647, 6.466], [8.52, 3.276, 10.46], [0.608, 2.029, 8.112], [0.932, 1.259, 5.602], [1.047, 0.564, 10.228], [3.703, 7.352, 8.144], [3.692, 4.958, 11.062], [5.804, 9.42, 7.407], [7.44, 2.195, 10.939], [9.174, 5.56, 12.615], [8.168, 1.87, 6.957], [10.475, 1.491, 9.491], [9.794, 10.191, 6.834], [8.627, 1.239, 13.19], [4.983, 2.644, 10.732], [2.699, 6.803, 12.439], [0.265, 6.257, 5.713], [1.03, 7.616, 7.786], [5.348, 8.243, 6.339], [2.071, 10.156, 7.256], [5.714, 8.797, 8.91], [7.937, 3.423, 7.33], [10.037, 2.683, 10.493], [8.584, 0.428, 7.581], [2.557, 1.116, 10.503], [3.866, 3.64, 10.172], [1.266, 6.544, 11.712], [6.418, 3.913, 7.154], [10.377, 4.962, 6.62], [2.784, 7.264, 5.729], [4.561, 7.408, 10.748], [8.721, 7.02, 12.078], [8.559, 4.481, 11.557], [8.752, 5.283, 14.14], [0.256, 6.779, 8.951], [6.089, 2.241, 11.837], [5.762, 0.833, 12.546], [2.973, 2.084, 7.033], [9.666, 7.724, 9.73], [0.846, 8.879, 5.386], [0.336, 5.463, 12.474], [8.918, 4.305, 6.375], [7.085, 0.519, 16.184], [3.152, 0.212, 24.051], [9.772, 7.21, 22.587], [5.638, 1.961, 22.287], [8.04, 5.732, 19.996], [5.635, 5.46, 22.294], [4.422, 6.747, 17.873], [1.628, 1.46, 18.003], [4.179, 3.565, 20.459], [4.776, 9.42, 18.366], [4.513, 0.277, 20.473], [0.386, 8.958, 22.295], [3.836, 0.434, 14.496], [0.384, 5.461, 22.3], [-0.002, 2.12, 16.558], [6.882, 2.484, 19.008], [1.859, 1.961, 23.679], [2.886, 1.99, 19.957], [8.4, 3.709, 24.056], [8.361, 1.966, 22.092], [0.189, 6.912, 16.331], [9.746, 0.139, 20.441], [3.114, 1.967, 22.095], [8.32, 7.762, 16.2], [9.771, 3.71, 22.584], [0.532, 4.646, 18.982], [9.425, 7.218, 20.524], [6.209, 3.855, 17.525], [8.512, 1.909, 19.972], [5.636, 8.959, 22.292], [0.323, 10.421, 16.6], [9.634, 1.599, 18.368], [3.112, 8.958, 22.098], [3.15, 3.71, 24.054], [8.358, 5.459, 22.099], [1.858, 5.459, 23.684], [3.429, 9.091, 19.915], [-0.196, 2.907, 14.552], [8.452, 8.921, 19.922], [1.857, 8.959, 23.682], [5.827, 0.638, 18.799], [8.4, 0.213, 24.046], [8.399, 7.21, 24.057], [7.106, 8.958, 23.68], [1.968, 0.1, 20.216], [9.774, 0.21, 22.579], [5.959, 3.709, 24.105], [3.109, 5.459, 22.097], [7.108, 1.961, 23.676], [3.149, 7.209, 24.052], [4.524, 0.211, 22.581], [5.961, 0.212, 24.105], [0.709, 3.708, 24.111], [0.512, -0.043, 18.797], [7.106, 5.459, 23.682], [4.363, 4.184, 17.833], [8.869, 5.736, 16.381], [0.711, 0.211, 24.105], [0.709, 7.212, 24.115], [5.958, 7.211, 24.108], [7.285, 0.142, 20.08], [1.486, 8.7, 15.117], [6.885, 5.774, 16.841], [4.521, 3.71, 22.58], [8.36, 8.956, 22.097], [0.514, 3.952, 17.181], [4.223, 7.276, 20.433], [0.386, 1.962, 22.292], [4.521, 7.208, 22.581], [3.979, 8.541, 16.034], [4.143, 5.355, 19.506], [6.281, 5.059, 19.366], [9.256, 3.872, 20.307], [3.577, 5.611, 15.244], [1.404, 3.261, 19.992], [8.039, 2.959, 14.398], [8.51, 1.171, 15.83], [2.138, 9.018, 18.216], [4.018, 1.484, 18.297], [4.674, 4.555, 14.252], [9.686, 8.94, 18.251], [2.502, 9.261, 13.404], [6.034, 1.623, 16.752], [9.211, 5.598, 18.374], [3.424, 3.401, 13.522], [3.098, 0.243, 16.746], [2.135, 5.828, 18.804], [6.399, -0.232, 14.881], [1.588, 2.278, 13.541], [6.068, 7.865, 17.175], [0.616, 8.035, 11.904], [10.01, 8.718, 16.132], [2.613, 7.044, 16.764], [9.345, 9.325, 14.406], [1.831, 1.756, 15.5], [0.607, 0.242, 13.186], [6.228, 3.377, 12.968], [7.133, 9.988, 17.437]]}, "run_times": ["melt and quench of 2 cells with the learned potential PET-MAD, 64 runs (169 atoms): 2,095 to 5,695 s each on 4 vCPUs (AMD EPYC, Intel Xeon).", "r²SCAN relaxation, 127 runs (169 atoms): 546 to 6,864 s each on 16 vCPUs (AMD EPYC, Intel Xeon).", "HSE06 single point, 4 runs (169 atoms): 672 to 1,962 s each on 16 vCPUs (AMD EPYC, Intel Xeon).", "r²SCAN relaxation, with no result as it passed its time limit: 21,604 s on 16 vCPUs (Intel Xeon)."]}